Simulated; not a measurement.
{"formula": "TiPtP", "space_group": "Pnma", "property": "orbital make-up of the electronic states", "method": {"name": "r²SCAN, with Löwdin's projections of the states", "program": "our DFT code", "known_error": "In our tests on 61 crystals, our DFT code and VASP agreed within 0.05 eV on a centre and 1 point on a share nine times in ten, but another choice of orbitals often changes a share by 10 to 60% of itself, and typically moves a centre by 0.1 eV, or by 0.3 for an early metal's d and 0.7 for a metal's p."}, "notes": ["Our DFT code projects the states on free atoms' orbitals, made orthogonal by Löwdin's method, and our own script averages over energy, so counts and shares are approximate.", "A shell's centre is the mean energy of the middle 80% of its filled states, over all its element's atoms, and its marks are the means around their 10% and 90% points. Its count includes its share of the bonds, so a formally empty shell has one too.", "Energies are from the Fermi level, and states are counted down to −12 eV, or −17 for Ti 3d and P 3p. A shell may have gaps between its marks, so its centre is a mean and needn't be a level. Weight in a distant band can pull a mark far out, and the centre too.", "Densities of states are of both spins, and are converged to about 5%, except beside narrow peaks and in dips. Those at the Fermi level are averaged over about 0.1 eV, so beside a steep edge they take in its tail.", "The rest of the states lies in shells that aren't named, such as most elements' outer s, or in no orbital, as between the atoms. Most metals' empty p shells aren't projected on, so their neighbours' counts and shares take in part of that weight.", "These states are calculated without spin–orbit coupling, which would split Pt 5d.", "The remaining notes are on the crystal's structure and ground state.", "r²SCAN can give a metal moments that are too large, or that the real one lacks, and can choose the wrong order."], "caution": "The crystal's structure or ground state is in some doubt; see the notes after the results.", "structure": {"cell": {"a": 6.299, "b": 3.841, "c": 7.204}, "sites": [["Ti", "4c", 0.0323, 0.25, 0.1698], ["Pt", "4c", 0.1481, 0.25, 0.5676], ["P", "4c", 0.244, 0.25, 0.8813]], "relaxed_in": "r²SCAN", "starting_structure": "a calculated one from the Alexandria database"}, "values": {"filled_shells": {"Ti 3d": {"electrons_per_atom": 3.0, "centre_eV": -2.44, "lower_mark_eV": -7.0, "upper_mark_eV": -0.4}, "Pt 5d": {"electrons_per_atom": 8.8, "centre_eV": -5.0, "lower_mark_eV": -7.4, "upper_mark_eV": -2.4}, "P 3p": {"electrons_per_atom": 3.8, "centre_eV": -5.74, "lower_mark_eV": -8.3, "upper_mark_eV": -2.0}}, "states_at_the_fermi_level_per_eV_per_atom": 0.22, "mean_states_per_eV_per_atom_in_ranges_from_the_fermi_level": {"−1.5 to 0 eV": 0.43, "−0.3 to 0 eV": 0.36, "0 to 0.3 eV": 0.49, "0 to 1.5 eV": 0.89}, "shares_at_the_fermi_level_percent": {"Ti 3d": 74, "Pt 5d": 12, "P 3p": 6, "the rest": 8}, "states_at_the_fermi_level_per_eV_per_atom_of_its_element": {"Ti 3d": 0.48, "Pt 5d": 0.077, "P 3p": 0.039}}, "ground_state": {"method": "r²SCAN", "program": "our DFT code", "energy_above_hull_meV_per_atom": 96, "magnetic_order": "antiferromagnetic", "kind_of_order_is_decided_in_this_method": false}, "notes_on_the_results": {"notes": ["Within 1.5 eV of the Fermi level the density of states, per eV and atom and averaged over about 0.1 eV, is highest (1.19) at +1.10 eV. Within 1.5 eV of the Fermi level it is lowest (0.12) at −0.80 eV.", "The remaining notes are on the crystal's structure and ground state.", "The magnetic order is undecided, since the lowest states are too close to rank with confidence.", "In its magnetic order, a distortion shifts atoms by up to 0.01 Å, which is averaged out in the structure that is given."]}, "run_times": {"this_property": ["Our DFT code, r²SCAN single point with density of states (24 atoms, 144 k-points, 833-point k-mesh for the density of states, spin-polarised): 3.3 min on 16 vCPUs (Intel Xeon)."]}}